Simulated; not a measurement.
{"formula": "Rb2TeI6", "space_group": "P4/mnc", "property": "relaxed structure and formation energy", "method": {"name": "r²SCAN+rVV10", "program": "our DFT code", "known_error": "On compounds with a large volume per atom in our tests, it missed measured formation enthalpies by 0.06 eV per atom and volumes by 1.7% on average. Its competing phases and elements may have used one too. Put on one zero, their energies agreed within 0.13 meV per atom in nine of ten, but about one magnetic run in fifty ended in another state."}, "notes": ["A learned potential took the relaxation's first steps, and DFT finished it. No distortion of lower symmetry was looked for, except any that an order of spins or orbitals brings, so the crystal may be unstable against one.", "The values with spin–orbit coupling rest on a further run, with no atom moved. All the others leave it out. In our tests on six compounds, our DFT code and VASP differed by 0.01 eV per atom on average in the coupling's effect on the formation energy.", "The hull is built from a list of measured and predicted phases of these elements, in the same method. Most of those were relaxed by a learned potential and then loosely by DFT, which in a few left the potential's cell as it was.", "A label such as I1 counts that element's sites, in the structure's order.", "The formation energy is relative to bcc Rb, trigonal Te and solid I₂.", "The gap of a halide in r²SCAN+rVV10 is typically 25 to 35% too narrow, by our tests.", "With spin–orbit coupling a gap in r²SCAN+rVV10 is usually too narrow, so it needn't be nearer the real one than the gap without."], "caution": "Some of these results are doubtful; see the notes after them.", "values": {"formation_energy_eV_per_atom": -0.886, "energy_above_hull_meV_per_atom": 0, "cohesive_energy_eV_per_atom": 2.32, "band_gap_eV": 1.63, "gap_is_direct": false, "least_direct_gap_eV": 1.91, "density_g_per_cm3": 4.59, "volume_Å3_per_atom": 42.59, "magnetic_order": "none", "formation_energy_with_spin_orbit_eV_per_atom": -0.873, "band_gap_with_spin_orbit_eV": 1.44, "least_direct_gap_with_spin_orbit_eV": 1.63, "dimensions_of_bonding": 3, "is_polar": false, "nearest_neighbours_Å": {"Te–I": 2.95, "Rb–I": 3.77}, "neighbours": {"Rb": "8 I (4 at 3.77 and 4 at 3.97 Å) [distorted RbI₈ cube; 4 more I at 4.56 Å]", "Te": "6 I (4 at 2.95 and 2 at 2.96 Å) [TeI₆ octahedron]", "I1": "1 Te at 2.96 Å and 4 Rb at 3.97 Å", "I2": "1 Te at 2.95 Å and 2 Rb at 3.77 Å"}, "lowest_mixture_of_other_formulas": [{"formula": "TeI4", "space_group": "Pnma", "share_of_atoms": 0.556, "formation_energy_eV_per_atom": -0.13, "structure_is_from": "the Materials Project"}, {"formula": "RbI", "space_group": "Fm-3m", "share_of_atoms": 0.444, "formation_energy_eV_per_atom": -1.71, "structure_is_from": "the Materials Project"}], "energy_above_that_mixture_meV_per_atom": -54}, "measured": ["Measured: optical gap 1.43 eV (optical).", "Measured: optical gap 1.46 eV (300 K, diffuse reflectance)."], "structure": {"cell": {"a": 7.939, "c": 12.162}, "sites": [["Rb", "4d", 0, 0.5, 0.25], ["Te", "2a", 0, 0, 0], ["I", "4e", 0, 0, 0.2432], ["I", "8h", 0.2051, 0.3095, 0]], "relaxed_in": "r²SCAN+rVV10", "before_relaxation": {"source": "a calculated one from the Materials Project", "space_group": "P4/mnc", "cell": {"a": 8.109, "c": 12.272}, "sites": [["Rb", "4d", 0, 0.5, 0.25], ["Te", "2a", 0, 0, 0], ["I", "4e", 0, 0, 0.242], ["I", "8h", 0.2033, 0.3031, 0]]}}, "notes_on_the_results": {"notes": ["Another structure of this formula, one built by analogy with a form of K₂TeI₆, in space group P2_1/c, lies 1 meV per atom below the crystal, which counts as a tie, and has nearly the same volume.", "The relaxed crystal is itself among the listed phases, one from the Materials Project, and the Materials Project or the COD lists a sample in its space group.", "No moments survive from a start with parallel spins.", "The band gap is indirect, from A to R. The least direct gap lies at R.", "Its band edges weren't searched for again with spin–orbit coupling, so its gap with that may be too wide."]}, "run_times": {"relaxation_and_ground_state": ["Our DFT code, r²SCAN+rVV10 single point, 2 runs (18 atoms): 16 s (8 k-points) and 38 s (18 k-points, spin-polarised) on 4 vCPUs (AMD EPYC).", "Our DFT code, r²SCAN+rVV10 relaxation, 2 runs (18 atoms): 14 s (18 k-points, 6 steps) and 14 s (75 k-points, 2 steps) on 16 vCPUs (AMD EPYC).", "Our DFT code, r²SCAN+rVV10 single point with band energies, 2 runs (18 atoms, 18 k-points): 11 s (bands at 17 k-points) and 12 s (bands at 18 k-points) on 16 vCPUs (AMD EPYC).", "Our DFT code, r²SCAN+rVV10+SOC single point with band energies (18 atoms, 8 k-points, bands at 9 k-points): 26 s on 16 vCPUs (AMD EPYC).", "Together these used 24 vCPU-minutes."]}}